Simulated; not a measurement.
{"formula": "Pd14PtAg", "space_group": "Amm2", "property": "electric field gradients and quadrupole couplings", "method": {"name": "r²SCAN", "program": "our DFT code", "known_error": "These runs use our DFT code's usual PAW data, as the ground state did."}, "notes": ["The gradients are for atoms at rest. Vzz is the tensor's principal value of largest size. A coupling is the size of eQVzz/h, for the isotope's tabulated quadrupole moment Q (Stone, IAEA, INDC(NDS)-0833, 2021). A site's number counts its element's sites in the structure's order.", "Spin–orbit coupling is left out, which can move the gradients at and beside Pt. In our tests it moved some heavy elements' by next to nothing, and Bi's in Bi₂Se₃ by over half.", "We haven't compared a gradient at Pt with measurement, so the known error doesn't cover it.", "The gradients are those of the magnetic state, whose order, uneven filling of the orbitals or slight distortion can give a site a gradient or an asymmetry that the structure's symmetry forbids. Where it makes a site's atoms differ, the largest is given. An NQR line leaves out the hyperfine field of that order, which would split it.", "The remaining notes are on the crystal's structure and ground state.", "The magnetic orders were compared without spin–orbit coupling, which is strong on Pt, and can change which is lowest."], "caution": "Some of these results are doubtful; see the notes after them.", "structure": {"cell": {"a": 9.114, "b": 5.546, "c": 9.582}, "sites": [["Pd", "2a", 0, 0, 0], ["Pd", "2a", 0, 0, 0.5005], ["Pd", "4c", 0.2473, 0, 0.1666], ["Pd", "4c", 0.2511, 0, 0.6673], ["Pd", "4d", 0, 0.2502, 0.2501], ["Pd", "4e", 0.5, 0.2492, 0.0838], ["Pd", "8f", 0.2493, 0.2488, 0.9171], ["Pt", "2b", 0.5, 0, 0.8332], ["Ag", "2b", 0.5, 0, 0.3337]], "relaxed_in": "r²SCAN", "starting_structure": "a calculated one from the Alexandria database"}, "values": {"sites": {"Pd1": {"Vzz_1e21_V_per_m2": -0.67, "asymmetry": 0.09, "isotope": "105Pd", "quadrupole_coupling_size_MHz": 10.6, "highest_NQR_line_MHz": 3.18}, "Pd2": {"Vzz_1e21_V_per_m2": 0.25, "asymmetry": 0.68, "isotope": "105Pd", "quadrupole_coupling_size_MHz": 4.02, "highest_NQR_line_MHz": 1.12}, "Pd3": {"Vzz_1e21_V_per_m2": -1.76, "asymmetry": 0.24, "isotope": "105Pd", "quadrupole_coupling_size_MHz": 28.1, "highest_NQR_line_MHz": 8.34}, "Pd4": {"Vzz_1e21_V_per_m2": -1.06, "asymmetry": 0.37, "isotope": "105Pd", "quadrupole_coupling_size_MHz": 17.0, "highest_NQR_line_MHz": 4.96}, "Pd5": {"Vzz_1e21_V_per_m2": 0.4, "asymmetry": 0.62, "isotope": "105Pd", "quadrupole_coupling_size_MHz": 6.42, "highest_NQR_line_MHz": 1.81}, "Pd6": {"Vzz_1e21_V_per_m2": -2.07, "asymmetry": 0.37, "isotope": "105Pd", "quadrupole_coupling_size_MHz": 33.0, "highest_NQR_line_MHz": 9.65}, "Pd7": {"Vzz_1e21_V_per_m2": -1.65, "asymmetry": 0.31, "isotope": "105Pd", "quadrupole_coupling_size_MHz": 26.3, "highest_NQR_line_MHz": 7.76}, "Pt": {"Vzz_1e21_V_per_m2": -4.87, "asymmetry": 0.3, "Vzz_axis": "along b (towards a neighbouring Ag)"}, "Ag": {"Vzz_1e21_V_per_m2": -1.54, "asymmetry": 0.8}}}, "ground_state": {"method": "r²SCAN", "program": "our DFT code", "energy_above_hull_meV_per_atom": 25, "magnetic_order": "ferromagnetic"}, "notes_on_the_results": {"notes": ["At Pt, a coarser mesh of k-points changes the gradient by 8%.", "By Löwdin's projections in our DFT code, Pt's d orbitals hold 9.01 electrons, and dxy + dx²−y² − (dxz + dyz)/2 − dz² is −0.11, with z along the axis of Vzz. These counts move charge from anions to cations, so they compare only between sites with like neighbours, and to about 0.03 electron. A positive imbalance makes Vzz more positive, but uneven p orbitals, which aren't counted, often outweigh it.", "The gradient at Pd1, Pd2, Pd3, Pd4, Pd5, Pd6, Pd7 and Pt is what is left of large parts that cancel. In our repeats of gradients over 0.3 × 10²¹ V/m² that passed our other checks, our DFT code's and VASP's sizes differed by over a quarter at 3 of 36 sites of Pd.", "At Pd1, Pd2, Pd3, Pd4, Pd5, Pd6, Pd7 and Ag, a coarser mesh of k-points may change the gradient by up to a quarter, or by 0.04 × 10²¹ V/m² where it is small.", "Where the asymmetry is near 1, Vzz's sign and axis say little.", "The remaining notes are on the crystal's structure and ground state.", "DFT often gives a metal weak moments that the real one lacks, so this one's may not be real."]}, "run_times": {"this_property": ["Our DFT code, r²SCAN single point with electric field gradients (16 atoms, 864 k-points, spin-polarised): 3.2 min on 16 vCPUs (Intel Xeon).", "Our DFT code, r²SCAN single point with electric field gradients on a coarser k-mesh as a check (16 atoms, 360 k-points, spin-polarised): 72 s on 16 vCPUs (Intel Xeon).", "Our DFT code, r²SCAN single point (16 atoms, 1,008 k-points, spin-polarised): 2.1 min on 16 vCPUs (AMD EPYC).", "Together these used 1.7 vCPU-hours."]}}